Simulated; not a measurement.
{"formula": "BaZn2Si2O7", "space_group": "Cmcm", "property": "band gap", "method": {"name": "HSE06, without phonons or spin–orbit coupling, but for the values that name the coupling", "program": "dft"}, "notes": ["Coordinates of k are in the reciprocal axes of the conventional cell."], "values": {"band_gap_eV": 5.27, "gap_type": "indirect", "valence_top_at": "zone-boundary point k = (1, 0, 0)", "conduction_bottom_at": "Γ", "least_direct_gap_eV": 5.43, "least_direct_gap_at": "Γ", "band_gap_with_spin_orbit_eV": 5.27}, "structure": {"cell": {"a": 12.962, "b": 7.843, "c": 6.621}, "sites": [["Ba", "4c", 0, 0.2331, 0.25], ["Zn", "8e", 0.2747, 0, 0], ["Si", "8g", 0.1188, 0.796, 0.25], ["O", "4c", 0, 0.8807, 0.25], ["O", "8g", 0.1928, 0.9662, 0.25], ["O", "16h", 0.1318, 0.3104, 0.5444]], "relaxed_in": "r²SCAN", "starting_structure": "a calculated one from the Materials Project"}, "ground_state": {"method": "r²SCAN", "program": "dft", "energy_above_hull_meV_per_atom": 0, "band_gap_eV": 4.02, "magnetic_order": "none"}, "notes_on_the_results": {"notes": ["Spin–orbit coupling doesn't change the gap in r²SCAN on this structure, and so is taken not to change HSE06's."], "on_the_method": {"known_error": "In our tests on crystals other than halides to which it gave 4 to 6 eV, HSE06 missed 14 measured band gaps by 0.4 eV on average, nearly always too narrow, and 28 edges of absorption by as much, either way."}}, "run_times": {"this_property": ["HSE06 single point with band energies (24 atoms, 3×3×3 k-mesh, bands at 5 k-points): 30 s on 16 vCPUs (AMD EPYC).", "r²SCAN+SOC single point with band energies (24 atoms, 36 k-points, with a search for the band edges over many further k-points): 21 s on 16 vCPUs (AMD EPYC).", "Together these used 14 vCPU-minutes.", "Of these, the runs added for a study of the band edges with spin–orbit coupling (methods run: r²SCAN+SOC) used 5.6 vCPU-minutes.", "A calculation may also rest on runs that weren't added for it."]}}